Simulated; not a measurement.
{"property": "binding of a point defect to a dislocation", "host": "GaP", "host_structure": "zinc-blende", "dislocation": "perfect 60° dislocation", "burgers_vector": "1/2⟨110⟩, 3.86 Å long", "line": "⟨110⟩", "glide_plane": "{111}", "core": "P core", "form": "glide set, with a 5/7 ring and a single period (rings as seen along the line)", "defect": "Ge in place of P", "series": ["Substitutes for P, and its vacancy, at the perfect 60° dislocation (P core) in GaP, by defect", "Ge in place of P at the dislocations of GaP, by dislocation"], "definition": "The defect's energy in the perfect crystal less that at its best place found at the core, each over the same cell without it, so that a positive value means attraction. The defect is defined by the atoms added and removed, and may take any shape. The main value has the Fermi level at the middle of each method's own gap, and on each side the charge that HSE06 makes stable there, among those found. The cores' own bands keep their filling.", "cell": "A periodic cell of 576 atoms, 15.4 Å long along the line, has two straight dislocations of opposite sign. Each lies 19 Å from the nearest other, and the cell was strained to cancel its mean stress, except along the line. They were begun undissociated, and the cell is too small for widely split partials. The two cores are chemically unlike, and can carry opposite charges, which shifts each one's electrostatic potential. One dislocation takes the defect.", "method": "Plane-wave PAW DFT in our DFT code, at 0 K, with no vibrations or spin–orbit coupling. Every run has a cutoff of 330 eV (the middle of its fade, and below the program's default for many elements) and Gaussian smearing of 0.01 eV. r²SCAN relaxed the structures, at its own lattice. The values in HSE06 and a dielectric-dependent r²SCAN hybrid (10.7% exact exchange, which is 1/ε∞ in r²SCAN) are single points on those. Each supercell's energy follows our DFT code's search for lower electronic states, magnetic ones included. The reference is a perfect supercell of 576 atoms with the same length along the line. Forces are under 0.02 eV/Å, at the k-point (¼, ¼, ¼). Charged cells have Kumagai and Oba's correction, with r²SCAN's static permittivity (a mean of 11.4), and the two cells are aligned by the potential at the atoms farthest from the cores. A charge counts only where our own test finds its carriers bound to the defect, and not spread through the cell or along a core. A carrier that only a hybrid's own relaxation would trap is missed.", "search": "At the core the learned potential PET-MAD made 57 relaxations, from unlike sites and from random leaps. At each charge of the main search another learned potential relaxed 37 starts. DFT relaxed 30 structures: the lowest of those and some sites picked for their strain or bonding, and at other charges its own lowest and some with a bond opened. The perfect crystal was searched likewise, with 5 in DFT.", "known_errors": "This kind of calculation missed its small check against measurements. In Si, r²SCAN binds neutral O 44% and neutral B 90% more strongly than measured, and neutral Au 53% more weakly, though measurements average over sites. A weaker check of sites, mostly against images of nitride alloys, passed with 9 of 10: in eight cases in GaN, AlN and diamond (four from one experiment) r²SCAN puts the solute on the observed side of the core, as its size alone would, and in GaN it picks the dislocation that gathers more Al, but not the one that gathers more Mg. Binding energies in other hosts, and the charge levels, are unchecked. In 15 repeats, a cell with 1.8 times the atoms changed r²SCAN's binding by 0.025 eV (3%) on average, and by up to 0.08 eV (20%) for a charged dopant in GaAs. In 5, a longer line changed it by 0.016 eV (1%) on average. In 29 random cases, two searches from different seeds, one twice as wide and neither with exchanges of atoms, gave main values within 0.05 eV in 25. For a vacancy and an interstitial in SiC they differed by 0.6 and 0.7 eV (19 and 66%). In 6 cases the energy at some charge differed by over 0.1 eV, so the other charges and the levels are less sure. On 67 bindings in 14 semiconductors, r²SCAN in VASP differed by 0.024 eV (2%) on average, and at most by 0.18 eV (43%), for Cu in InP. That leaves out five in which VASP ended in another spin state, and those in which it gave no value. In 58 tests of r²SCAN, PBEsol and RPBE on small cells, these settings gave forces within 0.5% of those at 600 eV with the default cores.", "doubts": ["A charged defect's binding here includes the electrostatic potential of a charged line, which depends on the distance to the other core, and in a real crystal on its screening."], "charge": {"at_the_core": 1, "in_the_perfect_crystal": -1}, "binding_energy_eV": {"r²SCAN": 0.66, "HSE06": 0.93, "dielectric-dependent r²SCAN hybrid": 0.78}, "agreement": "All find attraction. They span 0.27 eV, or 34% of their mean size.", "by_charge": {"+3": {"r²SCAN at the core": "4 Ga at 2.41–2.48 Å, 0.0 μB, but not stable while the clean core is neutral, so the core itself may hold these carriers", "r²SCAN in the perfect crystal": "leaves holes in a band"}, "+2": {"r²SCAN at the core": "2 P + 2 Ga at 2.27–2.70 Å, 1.0 μB, but not stable while the clean core is neutral, so the core itself may hold these carriers", "r²SCAN in the perfect crystal": "not calculated"}, "+1": {"r²SCAN at the core": "2 P + 2 Ga at 2.27–2.51 Å, 0.0 μB", "r²SCAN in the perfect crystal": "4 Ga at 2.38–2.45 Å, 0.0 μB", "binding_eV": {"r²SCAN": 2.42}}, "0": {"r²SCAN at the core": "2 P + 3 Ga at 2.29–2.72 Å, 1.0 μB", "r²SCAN in the perfect crystal": "4 Ga at 2.38–2.43 Å, 1.0 μB", "binding_eV": {"r²SCAN": 0.86}}, "−1": {"r²SCAN at the core": "4 Ga at 2.40–2.49 Å, 0.0 μB", "r²SCAN in the perfect crystal": "4 Ga at 2.37 Å, 0.0 μB", "binding_eV": {"r²SCAN": 0.41, "HSE06": 0.43}}}, "charge_levels": {"about": "Transitions between the charges that count, in eV above the perfect crystal's valence edge, so with no shallow, hydrogen-like ones. HSE06 has only the charges that r²SCAN makes stable, or nearly so, in or near its gap, at the core or in the crystal. The core's are given only within the window in which the clean core stays neutral, as judged by the clean array's bands and by opening or forming a bond to trap two carriers, with like trials of one. Here it's narrowed by a deeper trap, which separate runs found by relaxing a guest's charged form without the guest.", "r²SCAN": {"crystal's_gap": 1.85, "in_the_perfect_crystal": {"0/−1": 0.12}, "window": [0.46, 1.11], "at_the_core": {"+1/−1": 1.05}, "binding_eV_with_the_Fermi_level_at_the_window's_ends": [1.59, 0.41]}, "HSE06": {"crystal's_gap": 2.23, "in_the_perfect_crystal": {"0/−1": 0.22}, "window": [0.76, 1.51], "at_the_core": {"+1/−1": 1.37}, "binding_eV_with_the_Fermi_level_at_the_window's_ends": [1.65, 0.43]}}, "by_place": {"about": "r²SCAN's binding at each unlike place that it relaxed, with the charge −1 there and in the perfect crystal. It leaves out 4 where the defect didn't hold that charge or the other dislocation changed, which may be lower.", "columns": ["x from the core's middle (Å)", "y", "the clean site's volume (% over the crystal's)", "nearest atoms", "binding (eV)"], "rows": [[-1.3, 3.0, 9.1, "4 Ga at 2.40–2.49 Å", 0.41], [2.3, 3.0, 7.0, "4 Ga at 2.39–2.44 Å", 0.29], [-1.1, -0.3, -6.0, "1 P + 3 Ga at 2.31–2.40 Å", 0.12], [10.0, 9.5, 0.2, "4 Ga at 2.37–2.38 Å", 0.07, "between the dislocations"], [-0.8, -3.5, -7.8, "4 Ga at 2.31–2.36 Å", -0.66]]}, "structures_in_r²SCAN": {"about": "Of the main states. Atoms are given in Å from the guest, with z along the line, and at the core y normal to {111}. The crystal's nearest neighbours are 2.36 Å apart. A Löwdin charge depends on its basis, and suits only a comparison of the two places.", "clean_core": {"period_ang": 3.86, "in_7.71_ang_of_line": {"rings_of_3_4_5_or_7_atoms": {"5": 2, "7": 6}, "atoms_without_their_four_usual_neighbours": {"P bonded to 2 Ga and 1 P": 2, "P bonded to 3 Ga and 1 P": 2}}, "shortest_and_longest_bonds_ang": {"Ga–P": [2.29, 2.52], "P–P": [2.21, 2.21]}, "least_and_greatest_bond_angle_deg": [85, 137]}, "at_the_core": {"ang_from_the_core's_middle": 1.0, "side": "level with its middle", "clean_site's_Voronoi_volume_percent_over_the_crystal's": 6.5, "clean_site's_neighbours": {"Ga": 2, "P": 1}, "electron's_potential_energy_at_the_clean_site_over_the_far_atoms'_eV": 0.43, "nearest_atoms": "2 P + 2 Ga at 2.27–2.51 Å", "ang_off_its_site": 1.33, "host_atoms_that_moved_over_0.3_bonds": 0, "Lowdin_charge_e": 0.06, "moment_added_to_the_cell_muB": 0.0, "charge_correction_eV": 0.07, "atoms": ["Ge 0.00 0.00 0.00", "P -2.26 0.13 0.16", "Ga 1.98 1.23 0.62", "P 0.06 -0.07 -2.48", "Ga 0.45 -2.16 1.19", "P 3.21 0.33 -1.19", "Ga -2.67 -2.19 -0.14", "Ga 0.52 -2.36 -2.50", "P 1.63 -3.07 -0.61", "Ga -3.05 1.16 -1.75", "Ga -2.84 1.17 2.15", "P -1.63 -3.01 1.72", "P 1.49 3.54 0.46", "Ga 1.99 1.08 -3.17", "P -1.95 0.08 -3.51", "P -1.63 -3.07 -2.08", "P 3.12 0.34 2.59"]}, "in_the_perfect_crystal": {"nearest_atoms": "4 Ga at 2.37 Å", "ang_off_its_site": 0.0, "host_atoms_that_moved_over_0.3_bonds": 0, "Lowdin_charge_e": -0.18, "moment_added_to_the_cell_muB": 0.0, "charge_correction_eV": 0.07, "atoms": ["Ge 0.00 0.00 0.00", "Ga -1.12 0.79 -1.94", "Ga -1.12 0.79 1.94", "Ga 2.24 0.79 0.00", "Ga 0.00 -2.37 0.00", "P -0.01 0.01 -3.87", "P -0.01 0.01 3.87", "P 2.25 3.16 0.00", "P -2.23 -3.17 0.00", "P 3.37 0.01 1.93", "P 3.37 0.01 -1.93", "P -1.13 3.16 1.95", "P -3.36 0.01 -1.95", "P -1.13 3.16 -1.95", "P -3.36 0.01 1.95", "P 1.12 -3.18 -1.93", "P 1.12 -3.18 1.93"]}}, "run_times": ["r²SCAN relaxation of the host alone in the dipole's cell, with a search for lower electronic states, in our DFT code (576 atoms): 45 s on one H100.", "a search of a defect's sites and shapes, with the learned potential PET-MAD, 2 runs (576 atoms): 170 to 368 s each on 16 vCPUs (AMD EPYC, AMD EPYC 9755).", "r²SCAN relaxation of the defect in the dipole's cell, with a search for lower electronic states, in our DFT code, 30 runs (576 atoms): 44 to 363 s each on one H100.", "relaxations with a learned potential, and not DFT, 9 runs (576 atoms): 4 to 14 s each on one shared H100.", "r²SCAN relaxation of the host after the guest has left, in the dipole's cell, with a search for lower electronic states, in our DFT code, 9 runs (576 atoms): 49 to 80 s each on one H100.", "HSE06 single point of the defect in the dipole's cell, with a search for lower electronic states, in our DFT code, 4 runs (576 atoms): 87 to 98 s each on one H100.", "HSE06 single point of the host alone in the dipole's cell, with a search for lower electronic states, in our DFT code (576 atoms): 85 s on one H100.", "r²SCAN relaxation of carriers that the clean core traps, in the dipole's cell, with a search for lower electronic states, in our DFT code, 8 runs (576 atoms): 46 to 149 s each on one H100.", "HSE06 single point of carriers that the clean core traps, in the dipole's cell, with a search for lower electronic states, in our DFT code, 2 runs (576 atoms): 87 to 97 s each on one H100.", "dielectric-dependent r²SCAN hybrid single point of the defect in the dipole's cell, with a search for lower electronic states, in our DFT code (576 atoms): 125 s on one H100.", "dielectric-dependent r²SCAN hybrid single point of the host alone in the dipole's cell, with a search for lower electronic states, in our DFT code (576 atoms): 116 s on one H100.", "r²SCAN relaxation of the host alone in the perfect supercell, with a search for lower electronic states, in our DFT code (576 atoms): 35 s on one H200.", "r²SCAN relaxation of the defect in the perfect supercell, with a search for lower electronic states, in our DFT code, 4 runs (576 atoms): 44 to 85 s each on one H200.", "r²SCAN relaxation of the defect in the perfect supercell, with a search for lower electronic states, in our DFT code (576 atoms): 72 s on one H100.", "HSE06 single point of the defect in the perfect supercell, with a search for lower electronic states, in our DFT code, 3 runs (576 atoms): 83 to 240 s each on one H200.", "HSE06 single point of the host alone in the perfect supercell, with a search for lower electronic states, in our DFT code (576 atoms): 79 s on one H200.", "dielectric-dependent r²SCAN hybrid single point of the defect in the perfect supercell, with a search for lower electronic states, in our DFT code (576 atoms): 116 s on one H200.", "dielectric-dependent r²SCAN hybrid single point of the host alone in the perfect supercell, with a search for lower electronic states, in our DFT code (576 atoms): 112 s on one H200."]}